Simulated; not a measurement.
{"formula": "C16H18CuO10", "space_group": "P-1", "property": "band gap and magnetic moments under pressure", "method": {"name": "r²SCAN+rVV10, from cells of slightly less and more volume with the shape and atoms relaxed, at 0 K", "program": "dft", "known_error": "In our tests of r²SCAN on nine mostly stiff crystals without moments, the gap's dE/d ln V was on average 1.0 eV from the measured one and its dE/dP 7 meV per GPa, though a soft crystal's error per GPa can be many times that, and those tests say nothing of a magnet's slopes."}, "notes": ["Its molecules, chains or layers are only weakly bound to one another, so the modulus, and any slope per GPa, is rough.", "The remaining notes are on the crystal's structure and ground state.", "r²SCAN binds monovalent Cu in oxides too weakly against divalent Cu and the metal, by about 0.1 eV for each Cu atom in our test against measurement. So it makes Cu₂O unstable against CuO and Cu, though the real one is stable.", "Without a U, the gap in r²SCAN+rVV10 of a compound with moments on an open d shell can be several times too narrow.", "r²SCAN+rVV10 can choose the wrong magnetic order, or give one to a crystal that really has none."], "caution": "Some of these results are doubtful; see the notes after them.", "values": {"gap_slope_with_pressure_meV_per_GPa": -11.7, "gap_slope_with_log_volume_eV": 0.17, "least_direct_gap_slope_with_log_volume_eV": 0.08, "log_moment_slope_with_log_volume": null, "hydrostatic_bulk_modulus_GPa": 14.4}, "structure": {"cell": {"a": 6.994, "b": 7.291, "c": 9.723, "alpha": 69.09, "beta": 83.21, "gamma": 61.45}, "sites": [["Cu", "1a", 0, 0, 0], ["H", "2i", 0.1902, 0.4924, 0.4393], ["H", "2i", 0.2146, 0.189, 0.1284], ["H", "2i", 0.228, 0.1521, 0.6459], ["H", "2i", 0.2667, 0.8433, 0.3341], ["H", "2i", 0.2765, 0.7852, 0.7365], ["H", "2i", 0.27, 0.4061, 0.9297], ["H", "2i", 0.3051, 0.0935, 0.9098], ["H", "2i", 0.3405, 0.4067, 0.7691], ["H", "2i", 0.4094, 0.8468, 0.0258], ["C", "2i", 0.1576, 0.572, 0.1469], ["C", "2i", 0.2007, 0.3609, 0.2715], ["C", "2i", 0.2051, 0.3511, 0.4171], ["C", "2i", 0.224, 0.1772, 0.2416], ["C", "2i", 0.2285, 0.1603, 0.5322], ["C", "2i", 0.2504, 0.9859, 0.3558], ["C", "2i", 0.2516, 0.9778, 0.5019], ["C", "2i", 0.2785, 0.7777, 0.6245], ["O", "2i", 0.1088, 0.7425, 0.1814], ["O", "2i", 0.1601, 0.5824, 0.0157], ["O", "2i", 0.2914, 0.9544, 0.9472], ["O", "2i", 0.3033, 0.6089, 0.6079], ["O", "2i", 0.3527, 0.3063, 0.8719]], "relaxed_in": "r²SCAN+rVV10", "starting_structure": "a measured one from the Crystallography Open Database"}, "ground_state": {"method": "r²SCAN+rVV10", "program": "dft", "energy_above_hull_meV_per_atom": 171, "band_gap_eV": 2.05, "magnetic_order": "ferromagnetic", "kind_of_order_is_decided_in_this_method": false}, "notes_on_the_results": {"notes": ["With 2% less and more volume (steps of 0.02 in ln V), and the shape and atoms relaxed, in the same magnetic order, the pressure changes by +0.31 and −0.27 GPa, which is a bulk modulus of 14.4 GPa. Each 1% of volume changes a by 0.38%, b by 0.16% and c by 0.34%, and the angles too.", "The r²SCAN+rVV10 gap changes by −4 meV when squeezed and by +3 meV when stretched, so dE/d ln V is 0.17 eV and dE/dP is −11.7 meV per GPa.", "The least direct gap changes by −1 meV when squeezed and by +2 meV when stretched, so its dE/d ln V is 0.08 eV and its dE/dP is −5.3 meV per GPa.", "The moments are too weak for a slope, at 0.026 μB per atom. From the squeezed cell to the stretched one, the integral of the spin density's size is 0.026, 0.026 and 0.026 μB per atom.", "A slope of under 1 eV in the volume is within the method's error, so even its sign is unsure.", "The remaining notes are on the crystal's structure and ground state.", "Its volume ends 8% smaller than in the measured structure from which it began. The calculation leaves out thermal and zero-point expansion.", "The magnetic order is undecided, since the lowest states are too close to rank with confidence."]}, "run_times": {"this_property": ["r²SCAN+rVV10 relaxation in a fixed cell, 11 runs (45 atoms, 100 k-points, spin-polarised): from 43 s (1 step) to 3.2 min (8 steps) on 16 vCPUs, summing to 18 min.", "r²SCAN+rVV10 single point with band energies, 3 runs (45 atoms, 100 k-points, spin-polarised): from 40 s (bands at 81 k-points) to 82 s (bands at 56 k-points) on 16 vCPUs, summing to 3.3 min.", "Together these used 5.6 vCPU-hours."]}}